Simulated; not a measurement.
{"formula": "SnCl2", "space_group": "Pnma", "property": "a structure, formation energy and energy above competing phases from up to four learned potentials", "method": {"name": "a look by learned potentials, starting from the crystal as relaxed in r²SCAN+rVV10", "program": "UPET 0.3.1; MACE 0.3.16; ASE 3.30", "run_in": "the learned potential PET-MAD", "as_run": ["Learned potentials relaxed the crystal again, with its symmetry kept, so the structure and all values here come from their relaxations and not from DFT's. They give no moments and no gap. This is PET-MAD's structure."], "in_general": "Up to four learned potentials, and not DFT, relax the crystal, its elements and its likeliest competing phases: PET-MAD 1.6 and PET-OMATPES, which learned r²SCAN, and PET-OMat and MACE-MPA-0, which learned PBE. The first that suits it gives the values. None has dispersion or tells magnetic orders apart. For nine in ten dense, nonmagnetic crystals, volume was within 1% of r²SCAN's, and energy above competing phases within 25 meV per atom. ASE relaxes each structure, and our own scripts compare their energies. A gas is taken as a solid, with a fixed correction to r²SCAN's gas in the potentials that learned that functional.", "caveats": ["This crystal's bonds form no network in three dimensions. If its parts are held together only weakly, the volume can be far off, since the energy then changes little with the gaps between them and no potential has dispersion."]}, "notes": ["potential | learned from | space group | volume (Å³ per atom) | formation energy (eV per atom) | height above the lowest mixture (meV per atom) | height above the formula's lowest other listed structure (meV per atom)", "Fixed settings of the potentials' relaxations of a crystal and its competing phases, unless a run says otherwise: BFGS moves the atoms and the cell together, in steps of up to 0.15 Å, until the forces are under 0.003 eV/Å or ten energies in a row lie within 0.04 meV per atom. It stops after 300 steps, or fewer in a cell of over 20 atoms, and has then settled only if its energy moved by under 2 meV per atom in the last fifth of those steps."], "caution": "Some of these results are doubtful; see the notes after them.", "structure": {"cell": {"a": 7.828, "b": 4.315, "c": 9.305}, "sites": [["Sn", "4c", 0.2306, 0.25, 0.0708], ["Cl", "4c", 0.0226, 0.25, 0.848], ["Cl", "4c", 0.143, 0.25, 0.4222]], "relaxed_in": "r²SCAN+rVV10", "starting_structure": "a measured one from the Crystallography Open Database"}, "values": {"volume_in_a_learned_potential_at_its_own_relaxed_structure_in_Å³_per_atom": 27.74, "formation_energy_in_a_learned_potential_at_its_own_relaxed_structures_in_eV_per_atom": -1.148, "energy_above_competing_phases_in_a_learned_potential_at_its_own_relaxed_structures_in_meV_per_atom": -212}, "notes_on_the_results": {"notes": ["Learned potentials relaxed the crystal again, with its symmetry kept, so the structure and all values here come from their relaxations and not from DFT's. They give no moments and no gap. This is PET-MAD's structure.", "Relaxed SnCl₂: space group Pnma, 12 atoms in the primitive cell, 27.74 Å³ per atom, 3.78 g/cm³", "{\"group\": \"Pnma\", \"cell\": {\"a\": 8.013, \"b\": 4.289, \"c\": 9.688}, \"sites\": [[\"Sn\", \"4c\", 0.2285, 0.25, 0.0607], [\"Cl\", \"4c\", 0.0183, 0.25, 0.8551], [\"Cl\", \"4c\", 0.1446, 0.25, 0.4173]]}", "Neighbours: Sn has 5 Cl (1 at 2.61, 2 at 2.75 and 2 at 3.03 Å) [1 more Cl at 3.34 Å]. Cl1 has 3 Sn (1 at 2.61 and 2 at 3.03 Å). Cl2 has 2 Sn at 2.75 Å (102° apart).", "The strongest bonds, judged by their lengths, form chains, and the shortest contact between those is Sn–Cl at 3.03 Å.", "PET-MAD | r²SCAN | Pnma | 27.74 | −1.148 | −212 | −1", "PET-OMATPES | r²SCAN | Pnma | 27.69 | −1.124 | −198 | 1", "PET-OMat | PBE | Pnma | 30.79 | −1.005 | −222 | 3", "MACE-MPA-0 | PBE | Pnma | 30.85 | −1.000 | −210 | 2", "Each potential's energies are on its own scale. It relaxed the elements too, and the listed phases that were likeliest to compete: 4 compounds of other formulas and one other structure of this formula. In PET-MAD the energy above these competing phases is −212 meV per atom, which is the height above the mixture. The crystal lies within 5 meV per atom of the lowest other listed structure in that potential, which counts as a tie.", "In PET-MAD and PET-OMATPES, the lowest mixture is 83% SnCl₄ (from the Materials Project, space group P2_1/c) and 17% elemental Sn (space group Fd-3m), by atoms. In PET-OMat, it is 92% Sn₃Cl₈ (structure by analogy, space group F-43c) and 8% elemental Sn (space group Fd-3m), by atoms. In MACE-MPA-0, it is 83% SnCl₄ (structure by analogy, space group Pa-3) and 17% elemental Sn (space group Fd-3m), by atoms. In each potential, the formula's lowest other listed structure is SnCl₂ (structure by analogy, space group P6_3/m).", "In PET-OMat and MACE-MPA-0, which learned PBE, the volume is at least 10% larger than in PET-MAD and PET-OMATPES, which learned r²SCAN, where about 2% is usual. This crystal's bonds form no network in three dimensions. If its parts are held together only weakly, the volume can be far off, since the energy then changes little with the gaps between them and no potential has dispersion.", "Relaxing the crystal took 29 steps in PET-MAD, 13 steps in PET-OMATPES (from PET-MAD's result), 39 steps in PET-OMat and 39 steps in MACE-MPA-0."]}, "run_times": {"this_calculation": ["The learned potentials MACE-MPA-0, PET-MAD, PET-OMat and PET-OMATPES, relaxation in each, 11 runs: from 18 s (2 atoms) to 76 s (20 atoms) on 4 vCPUs (AMD EPYC), summing to 8.6 min."]}}